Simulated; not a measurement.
{"molecule": "BCl2(NH3)", "what": "The cross section and rate for the ionisation of amminedichloroboron by electrons, with its polarisability, in the gas", "formula": "H3BCl2N", "ligands": {"NH3": "ammine"}, "about": "Each species is calculated as one molecule in vacuum, in its lowest form found. Molecules are chosen to fill series, and some have never been made.", "series": ["The ions of MCl2(NH3), in the gas", "The ions of B(NH3)X2, in the gas", "The ions of BCl2L (L neutral), in the gas", "The ions of BClₙ(NH3), in the gas"], "method": {"structure": "The lowest form found of the neutral, a doublet, from starts that the learned potential OrbMol-v2 proposed. It was relaxed in ωB97X-D3(BJ), in PySCF.", "cross_section": "The binary-encounter-Bethe (BEB) model of Kim and Rudd (Phys. Rev. A 50, 3954), a formula with no fitted constant, on the binding and kinetic energies of Hartree–Fock orbitals from PySCF 2.15.1. Those are in def2-TZVP. The level with the largest share (97%) of the orbital that ωB97X-D3(BJ)'s ion lacks is moved to ωB97M-V's vertical ionisation energy, as is any that lies above that, and the others keep Hartree–Fock's energies, which are often too deep. The rates depend strongly on those levels, so they're rougher than the peak. It's the total over all the ions that a collision gives, but leaves out excitation followed by autoionisation. Orbitals of like energies are listed together. Atoms beyond Ne have that basis uncontracted, and SBKJC core potentials, after Huo and Kim (Chem. Phys. Lett. 319, 576). Ionisation from those cores is left out.", "on_G₀W₀'s_levels": "The same sum, on ωB97X-D3(BJ)'s orbitals in that basis, with their binding energies from PySCF's G₀W₀ (density-fitted, by analytic continuation), and with no level moved. Each estimates a band of the photoelectron spectrum, without spin–orbit coupling, though beyond about 20 eV a real band often breaks up into satellites. Levels that DFT puts deeper than 40 eV only keep DFT's energies, and are marked so. A level's make-up is Löwdin's, in the free atoms' orbitals. Each spin has levels of its own, which only roughly stand for the ion's multiplets.", "dipole_and_polarisability": "ωB97M-V without its VV10 term, in PySCF, with all electrons in x2c-TZVPPall and diffuse functions. The polarisability is the electronic part alone, from the dipole in small static fields."}, "checks_against_measurements": ["On 13 measured peak cross sections of main-group molecules (etchants, CO2 and halides of Si, Ga, Ge and Sn), BEB on Hartree–Fock's levels is off by a mean of 1.54 Å² (20.6%), and it misses the limits that were set beforehand (20% in values, 50% in their differences, and 85% of those with the right sign). Its mean signed error is -9.8%, and its largest is 3.71 Å². Its differences between related molecules are 38% off, and 10 of the 11 that are clearly not zero have the right sign. On those 13, BEB on G₀W₀'s levels is off by 22.7%, and misses the limits too. On 7 more (alcohols, oxides of nitrogen and C2H2), which are too few to judge, the two are off by 12.5% and 20.6%, or 16.1% and 19.5% with a rough value for SiMe4.", "The rates, and the cross sections away from the peak, aren't checked.", "On 240 measured photoelectron bands up to 20 eV, of 50 small closed-shell molecules with no metal (matched in order), G₀W₀ is off by a mean of 0.24 eV (1.6%) and at most 1.0 eV, which passes the limit of 3% that was set beforehand. On 58 measured first bands of closed shells, many with heavy atoms, G₀W₀ is off by a mean of 0.15 eV (1.3%) and at most 0.5 eV, which passes the limit of 3% that was set beforehand. Radicals' aren't checked.", "On 16 measured polarisabilities (of hydrides, halides, three metallocenes and OsO4), ωB97M-V is off by a mean of 0.31 Å³ (3.6%), which passes the limit of 6% that was set beforehand, as do its trends. It had no case like this one, so this counts as unchecked."], "vertical_ionisation_energy_eV": {"ωB97M-V": 6.67, "PBE0-D3(BJ)": 6.9, "r²SCAN-D4": 6.94, "B2GP-PLYP-D3(BJ)": 6.79, "CCSD(T)": 6.81}, "Hartree–Fock_orbitals_[binding_eV,kinetic_eV,electrons]": [[7.8, 27.2, 1, "moved to the ionisation energy"], [11.4, 24.7, 2], [11.7, 23.6, 1], [12.1, 25.0, 3], [12.5, 21.7, 1], [13.4, 21.4, 1], [14.0, 25.3, 2], [15.3, 27.7, 1], [15.7, 29.0, 1], [19.3, 37.0, 1], [20.0, 35.6, 1], [20.8, 36.5, 4], [28.7, 15.2, 2], [29.6, 16.1, 2], [35.1, 49.1, 2], [208.5, 296.9, 2], [426.7, 601.8, 2]], "BEB_cross_section_Å²": {"8 eV": 0.259, "10 eV": 0.63, "12 eV": 1.02, "15 eV": 2.52, "20 eV": 5.07, "30 eV": 8.57, "50 eV": 11.3, "70 eV": 11.8, "100 eV": 11.2, "200 eV": 8.68, "500 eV": 4.98, "1000 eV": 2.99}, "its_peak": {"eV": 68, "Å²": 11.8}, "BEB_rate_coefficient_for_Maxwellian_electrons_m³_per_s": {"kT = 2 eV": {"value": 8e-16, "with_the_methods'_highest_and_lowest_ionisation_energies": [6.9e-16, 8e-16]}, "kT = 3 eV": {"value": 4.2e-15, "with_the_methods'_highest_and_lowest_ionisation_energies": [3.8e-15, 4.2e-15]}, "kT = 5 eV": {"value": 2.1e-14, "with_the_methods'_highest_and_lowest_ionisation_energies": [2e-14, 2.1e-14]}, "kT = 10 eV": {"value": 9.1e-14, "with_the_methods'_highest_and_lowest_ionisation_energies": [8.9e-14, 9.1e-14]}}, "on_G₀W₀'s_levels": {"G₀W₀_levels_[binding_eV,kinetic_eV,electrons,make-up]": [[6.9, 27.3, 1, "44% B 2p, 26% Cl 3p"], [10.8, 25.0, 2, "99% Cl 3p"], [11.3, 23.8, 2, "99% Cl 3p"], [11.5, 26.3, 2, "90% Cl 3p"], [11.9, 21.6, 1, "86% Cl 3p"], [12.5, 21.5, 1, "76% Cl 3p, 20% B 2p"], [13.3, 25.6, 2, "80% Cl 3p"], [14.5, 28.7, 2, "59% Cl 3p"], [18.0, 36.7, 2, "55% N 2p"], [19.7, 37.2, 4, "66% N 2p, 28% H 1s"], [24.3, 15.4, 2, "80% Cl 3s"], [25.1, 16.5, 2, "76% Cl 3s"], [31.1, 49.9, 2, "59% N 2s, 30% H 1s"], [188.0, 296.5, 2, "100% B 1s", "DFT's"], [395.2, 601.3, 2, "100% N 1s", "DFT's"]], "BEB_cross_section_Å²": {"8 eV": 0.188, "10 eV": 0.534, "12 eV": 1.1, "15 eV": 2.89, "20 eV": 5.7, "30 eV": 9.58, "50 eV": 12.5, "70 eV": 12.9, "100 eV": 12.2, "200 eV": 9.37, "500 eV": 5.35, "1000 eV": 3.21}, "its_peak": {"eV": 66, "Å²": 12.9}, "BEB_rate_coefficient_for_Maxwellian_electrons_m³_per_s": {"kT = 2 eV": 7.6e-16, "kT = 3 eV": 4.4e-15, "kT = 5 eV": 2.3e-14, "kT = 10 eV": 1e-13}, "agreement": "Its first level, at 6.94 eV, is 4% above ωB97M-V's vertical ionisation energy. Its peak is 10% above that on Hartree–Fock's levels, and its rate at kT = 3 eV is 5% above theirs."}, "in_ωB97M-V": {"dipole_moment_D": 5.95, "mean_polarisability_Å³": 9.51}, "atoms_in_ωB97X-D3(BJ)_Å": "B 0.000 0.000 0.000; Cl -0.660 0.437 1.625; Cl 1.795 -0.137 -0.167; N -0.489 1.134 -1.030; H -1.503 1.204 -1.013; H -0.185 0.900 -1.972; H -0.098 2.048 -0.784", "run_times": ["ωB97X-D3(BJ) relaxations of a neutral species, with its vibrations, and its single points in four functionals and with spin–orbit coupling, and its ions at that structure, its Hartree–Fock orbitals and its dipole in small fields, in PySCF (7 atoms): 391 s on 4 vCPUs (Intel Xeon).", "ωB97X-D3(BJ) single points of a neutral and its cation, with the neutral's Hartree–Fock orbitals and G0W0 levels, in PySCF (7 atoms): 56 s on 4 vCPUs (AMD EPYC)."]}